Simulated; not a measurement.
{"material": "amorphous SiO₂/largely crystalline HfO₂ with an oxide layer of 50% Dy and 50% Ti", "family": "dipole layers between amorphous silica and largely crystalline hafnia", "design": {"dopant": "Dy", "codopant": "Ti", "share": 50}, "added_cations_1e14_per_cm2": {"Dy": 3.63, "Ti": 3.63}, "method": "Learned potentials made this structure. NEP89 quenched the two films, and PET-MAD relaxed them, and then, with every mass set to 25 u, melted the middle of the stack at 5000 K, held it at 3200 K for 4.5 ps, cooled it to 1400 K in 9 ps and then to 100 K, and relaxed it. r²SCAN in our DFT code at 500 eV (PAW, Γ point, dipole correction) then relaxed it for up to 12 steps, towards 0.12 eV/Å. Atoms tagged 0 stayed where the potentials put them, and those tagged 2 moved as one body. The undoped stacks' and crystalline oxides' values were calculated beforehand in our DFT code, with the same PAW files. A threshold shift is the vacuum step of a blank, which is the same stack with a layer of HfO₂, less this stack's. The learned potential is poor for open 4f shells, so it melted Y in place of Dy, and only the DFT relaxation tells the two apart. There Dy is trivalent, with its 4f electrons held in the core, so their levels are left out of the gap.", "check_against_measurements": "This method missed its check: for six elements, differences between mean shifts were 0.32 V off, where 0.25 was allowed and predicting no change gives 0.44. That supports a large change's direction, and not its size. The other quantities are unchecked. Measured with Dy alone, in other stacks: about −0.25 V from a 1 nm cap, of which an unknown share reached the interface (Van Elshocht et al., Journal of Vacuum Science and Technology B 27, 209, 2009). Measured with Ti alone, in other stacks: about +0.25 V for 1 nm of its oxide (Maeng et al., Applied Physics Letters 96, 082905, 2010).", "limits": "There is no silicon channel, gate metal or fixed charge, and the layer was put at the interface by hand. The potentials have no explicit long-range electrostatics. PET-MAD's energies favour large dipoles more than r²SCAN's do, so it probably exaggerates differences between layers. The slab's free faces can set its gap. The melt's height is fixed by an assumed volume for each oxide, which the added thickness mostly repeats.", "note": "This is one small glass. Its step scatters from glass to glass by 0.6 to 1.2 V, depending on the layer, so only the mean of many is a prediction. A state's shares are as our DFT code divides it among the atoms, and another division would give other shares.", "caution": "Some of these results are doubtful; see the notes after them.", "zero_of_the_shifts": "The blank only adds HfO₂ to HfO₂, which should shift nothing, yet its vacuum step lies 0.26 ± 0.05 V from that of the stack with no layer, for an unknown cause. So the zero of these shifts is unsure by about that much, and those from the blank were mostly more negative than the measured ones. This layer's mean shift is negative from the blank and positive from the stack with no layer, so the calculation doesn't show which way it moves a threshold.", "threshold_shift_of_all_cells_V": {"mean": -0.219, "standard_error": 0.068, "cells": 127, "mean_from_the_stack_with_no_layer": 0.053}, "r2SCAN": {"vacuum_step_hafnia_less_silica_eV": -2.109, "slab_gap_eV": 2.465, "highest_filled_state_shares": {"O": 0.96, "Si": 0.03, "Hf": 0.0, "Ti": 0.01, "Dy": 0.01}, "lowest_empty_state_shares": {"O": 0.21, "Si": 0.01, "Hf": 0.03, "Ti": 0.76, "Dy": 0.0}, "threshold_shift_V": 0.744, "largest_force_left_eV_per_angstrom": 0.119, "dopants": {"Dy": {"effective_coordination_number": 5.39, "oxygen_bond_angstrom": 2.291, "share_of_its_oxygens_on_Si": 0.3, "share_of_its_oxygens_on_Hf": 0.6}, "Ti": {"effective_coordination_number": 4.26, "oxygen_bond_angstrom": 1.866, "share_of_its_oxygens_on_Si": 0.35, "share_of_its_oxygens_on_Hf": 0.53}}, "Si_O_Si_bridges": 41, "oxygens_on_one_Si": 14, "O_O_bonds": 0}, "structure_from_the_learned_potentials": {"cell_angstrom": [10.5, 10.5, 29.0], "elements": "O O O O O Si Si O Si Si Si Si O O O O O O Si O O O Si O Si Si O Si Si O O O O O O Si O O O O Si O O O O Si Si Si O O O Si Si Si O O O O O O O Si O O O Si O O Si Si O O Hf O O O Hf Hf O O O O Hf O O Hf O O Hf O Hf O O O Hf O O O O O Hf Hf O O O O O O O Hf O O O O O O O Hf Hf Hf Hf O O O O O Hf O O Hf Hf O O Hf Hf O O Hf Hf O Hf Hf O O Ti O O Dy O O Ti O O Ti O O Dy Dy O O Dy O O O O Ti", "tags": "0001110111010010110000111011001110100011000101001010110000100111100011111221121121211121112222111222211222222112111211222111222222121121121112211111111111111111111111", "positions_angstrom": [[0.65, 7.372, 8.585], [7.923, 1.244, 8.814], [8.606, 9.774, 5.801], [4.89, 5.896, 13.598], [0.444, 9.265, 10.379], [7.887, 6.518, 9.969], [7.054, 9.508, 6.243], [8.725, 5.272, 10.485], [8.218, 2.812, 9.16], [5.739, 4.545, 13.924], [3.577, 5.791, 7.176], [3.542, 8.815, 11.303], [9.646, 9.429, 8.108], [1.666, 3.479, 5.249], [6.833, 6.976, 11.13], [0.365, 2.667, 7.347], [3.33, 7.733, 10.105], [5.985, 1.439, 12.139], [6.63, 6.561, 6.979], [2.725, 1.775, 6.87], [2.504, 6.864, 6.576], [7.392, 6.573, 8.423], [7.333, 8.697, 15.373], [2.696, 10.168, 11.045], [7.026, 2.642, 11.785], [6.426, 0.661, 8.551], [5.576, 0.4, 9.861], [9.986, 2.413, 11.355], [10.016, 9.482, 6.54], [9.395, 3.806, 5.476], [9.698, 2.845, 9.823], [4.98, 9.354, 11.776], [7.507, 9.851, 11.539], [0.58, 0.2, 6.357], [8.894, 7.824, 10.038], [1.262, 1.297, 7.36], [8.175, 3.65, 7.789], [7.003, 2.709, 5.55], [7.004, 3.149, 10.229], [0.112, 3.441, 12.387], [0.353, 3.848, 6.2], [1.536, 0.612, 8.789], [5.041, 6.431, 7.267], [8.775, 2.319, 14.627], [3.737, 4.37, 6.43], [3.464, 6.259, 12.905], [5.783, 1.675, 5.859], [3.136, 2.977, 5.865], [6.613, 3.898, 12.735], [4.432, 2.27, 5.132], [6.915, 7.425, 16.367], [7.929, 3.869, 6.202], [2.678, 6.183, 10.126], [1.305, 0.114, 10.334], [6.676, 9.743, 7.816], [6.801, 7.912, 6.074], [5.627, 1.62, 7.493], [6.175, 0.134, 5.417], [3.532, 5.559, 11.445], [0.434, 5.36, 6.817], [0.163, 8.031, 6.124], [10.145, 8.439, 9.277], [0.547, 1.164, 11.311], [4.65, 3.509, 14.509], [3.15, 7.926, 12.696], [0.928, 6.899, 7.03], [2.892, 5.455, 8.607], [7.207, 5.324, 6.092], [6.052, 0.0, 11.363], [3.42, 2.707, 15.188], [1.216, 6.104, 10.741], [2.008, 2.902, 14.433], [10.216, 2.213, 18.051], [1.55, 0.096, 21.855], [10.294, 8.201, 23.865], [5.502, 6.129, 18.014], [6.858, 7.887, 18.596], [3.297, 1.512, 22.339], [1.724, 5.856, 17.833], [10.412, 3.293, 16.412], [6.799, 0.142, 23.81], [6.416, 9.917, 15.904], [10.295, 6.761, 22.342], [8.894, 9.024, 15.653], [3.159, 9.158, 20.09], [8.655, 5.259, 19.775], [5.046, 7.875, 22.052], [10.23, 0.896, 20.095], [1.505, 5.167, 19.672], [6.696, 9.305, 20.033], [5.047, 9.349, 23.44], [8.558, 5.347, 21.856], [3.297, 0.143, 23.812], [8.544, 7.873, 22.054], [1.699, 0.088, 19.684], [5.032, 8.79, 18.17], [6.825, 1.34, 20.236], [6.793, 8.201, 23.868], [5.046, 2.627, 22.048], [6.798, 5.392, 23.811], [5.047, 4.098, 23.439], [3.506, 2.345, 18.345], [9.865, 5.064, 14.653], [10.3, 5.392, 23.815], [3.297, 5.394, 23.813], [3.298, 8.203, 23.866], [8.558, 0.095, 21.856], [1.549, 5.346, 21.856], [10.299, 0.141, 23.813], [1.98, 8.396, 14.608], [0.854, 8.002, 16.197], [8.547, 2.624, 22.053], [3.282, 6.427, 20.04], [10.334, 6.38, 20.23], [5.111, 3.645, 18.225], [1.546, 7.874, 22.055], [1.275, 10.069, 14.107], [4.585, 10.204, 16.538], [3.295, 6.763, 22.341], [6.794, 6.762, 22.342], [1.547, 9.348, 23.441], [6.953, 4.064, 19.894], [1.536, 1.964, 18.677], [5.329, 1.117, 18.107], [5.052, 0.1, 21.855], [10.299, 2.951, 23.863], [8.547, 9.347, 23.441], [6.795, 2.953, 23.865], [1.55, 2.624, 22.052], [1.549, 4.097, 23.44], [8.364, 0.007, 19.769], [3.299, 2.952, 23.865], [0.855, 9.119, 18.608], [4.942, 5.089, 19.72], [6.796, 1.514, 22.34], [6.802, 6.606, 20.215], [10.162, 3.945, 19.272], [8.55, 4.098, 23.44], [4.821, 10.213, 19.755], [3.48, 1.295, 20.239], [6.776, 2.568, 18.557], [10.298, 1.511, 22.339], [5.048, 5.348, 21.854], [3.899, 1.201, 15.45], [10.14, 9.254, 16.991], [8.518, 2.015, 11.979], [8.632, 9.03, 18.352], [0.342, 1.479, 14.478], [3.124, 0.129, 18.009], [9.327, 7.509, 12.719], [8.757, 3.838, 15.39], [8.394, 1.352, 18.221], [2.256, 6.133, 14.042], [6.85, 5.596, 16.888], [7.767, 3.838, 17.18], [6.868, 4.894, 15.079], [1.318, 4.884, 15.745], [2.706, 7.942, 18.16], [8.182, 6.216, 18.066], [3.461, 8.649, 15.887], [10.17, 5.576, 12.078], [3.154, 3.92, 19.694], [2.999, 3.397, 16.631], [0.039, 0.519, 16.702], [6.943, 8.3, 13.88], [7.772, 8.143, 12.243]]}, "structure_after_r2SCAN": {"cell_angstrom": [10.5, 10.5, 29.0], "elements": "O O O O O Si Si O Si Si Si Si O O O O O O Si O O O Si O Si Si O Si Si O O O O O O Si O O O O Si O O O O Si Si Si O O O Si Si Si O O O O O O O Si O O O Si O O Si Si O O Hf O O O Hf Hf O O O O Hf O O Hf O O Hf O Hf O O O Hf O O O O O Hf Hf O O O O O O O Hf O O O O O O O Hf Hf Hf Hf O O O O O Hf O O Hf Hf O O Hf Hf O O Hf Hf O Hf Hf O O Ti O O Dy O O Ti O O Ti O O Dy Dy O O Dy O O O O Ti", "tags": "0001110111010010110000111011001110100011000101001010110000100111100011111221121121211121112222111222211222222112111211222111222222121121121112211111111111111111111111", "positions_angstrom": [[0.65, 7.372, 8.585], [7.923, 1.244, 8.814], [8.606, 9.774, 5.801], [5.012, 5.978, 13.507], [0.466, 9.257, 10.383], [7.927, 6.488, 9.948], [7.054, 9.508, 6.243], [8.8, 5.26, 10.45], [8.233, 2.805, 9.142], [5.878, 4.645, 13.835], [3.577, 5.791, 7.176], [3.624, 8.837, 11.217], [9.646, 9.429, 8.108], [1.666, 3.479, 5.249], [6.9, 6.947, 11.129], [0.365, 2.667, 7.347], [3.404, 7.75, 10.029], [6.037, 1.438, 12.144], [6.63, 6.561, 6.979], [2.725, 1.775, 6.87], [2.504, 6.864, 6.576], [7.392, 6.573, 8.423], [7.473, 8.79, 15.216], [2.75, 10.174, 10.988], [7.061, 2.642, 11.748], [6.426, 0.661, 8.551], [5.575, 0.433, 9.863], [10.008, 2.384, 11.305], [10.016, 9.482, 6.54], [9.395, 3.806, 5.476], [9.726, 2.828, 9.787], [5.048, 9.361, 11.745], [7.579, 9.886, 11.421], [0.58, 0.2, 6.357], [8.911, 7.816, 10.024], [1.262, 1.297, 7.36], [8.175, 3.65, 7.789], [7.003, 2.709, 5.55], [7.023, 3.157, 10.202], [0.162, 3.372, 12.368], [0.353, 3.848, 6.2], [1.536, 0.612, 8.789], [5.041, 6.431, 7.267], [8.918, 2.373, 14.52], [3.737, 4.37, 6.43], [3.571, 6.292, 12.823], [5.783, 1.675, 5.859], [3.136, 2.977, 5.865], [6.697, 3.937, 12.651], [4.432, 2.27, 5.132], [7.073, 7.538, 16.235], [7.929, 3.869, 6.202], [2.743, 6.202, 10.1], [1.336, 0.097, 10.32], [6.676, 9.743, 7.816], [6.801, 7.912, 6.074], [5.627, 1.62, 7.493], [6.175, 0.134, 5.417], [3.648, 5.574, 11.376], [0.434, 5.36, 6.817], [0.163, 8.031, 6.124], [10.161, 8.447, 9.271], [0.577, 1.139, 11.313], [4.837, 3.615, 14.498], [3.23, 7.946, 12.6], [0.928, 6.899, 7.03], [2.892, 5.455, 8.607], [7.207, 5.324, 6.092], [6.112, 0.014, 11.338], [3.55, 2.853, 15.103], [1.309, 6.148, 10.776], [2.186, 3.057, 14.278], [10.394, 2.249, 17.855], [1.73, 0.127, 21.676], [10.474, 8.232, 23.686], [5.686, 6.17, 17.846], [7.033, 7.954, 18.431], [3.477, 1.543, 22.16], [1.889, 5.967, 17.687], [10.57, 3.384, 16.256], [6.978, 0.174, 23.631], [6.564, 10.032, 15.706], [10.475, 6.792, 22.163], [9.034, 9.119, 15.468], [3.332, 9.196, 19.922], [8.834, 5.298, 19.588], [5.226, 7.906, 21.873], [10.401, 0.949, 19.927], [1.673, 5.227, 19.501], [6.874, 9.363, 19.859], [5.226, 9.38, 23.261], [8.737, 5.378, 21.677], [3.476, 0.174, 23.632], [8.723, 7.904, 21.875], [1.864, 0.124, 19.51], [5.206, 8.844, 17.985], [7.0, 1.388, 20.064], [6.972, 8.232, 23.689], [5.226, 2.658, 21.869], [6.978, 5.423, 23.632], [5.226, 4.129, 23.26], [3.662, 2.378, 18.161], [10.004, 5.138, 14.492], [10.479, 5.423, 23.636], [3.476, 5.425, 23.634], [3.477, 8.234, 23.687], [8.737, 0.126, 21.677], [1.729, 5.377, 21.677], [10.478, 0.172, 23.634], [2.087, 8.497, 14.443], [0.967, 8.049, 16.015], [8.727, 2.655, 21.874], [3.471, 6.472, 19.874], [10.499, 6.426, 20.062], [5.265, 3.672, 18.088], [1.726, 7.905, 21.876], [1.432, 10.182, 13.956], [4.736, 10.268, 16.37], [3.475, 6.794, 22.162], [6.974, 6.794, 22.163], [1.727, 9.379, 23.262], [7.139, 4.104, 19.727], [1.705, 1.976, 18.488], [5.499, 1.152, 17.944], [5.231, 0.131, 21.676], [10.478, 2.982, 23.684], [8.727, 9.378, 23.262], [6.975, 2.984, 23.685], [1.729, 2.655, 21.872], [1.729, 4.128, 23.261], [8.541, 0.064, 19.59], [3.479, 2.983, 23.686], [1.019, 9.182, 18.426], [5.1, 5.131, 19.544], [6.976, 1.545, 22.161], [6.988, 6.654, 20.039], [10.354, 4.004, 19.073], [8.73, 4.129, 23.261], [4.992, 10.258, 19.58], [3.66, 1.348, 20.063], [6.941, 2.616, 18.391], [10.478, 1.542, 22.16], [5.228, 5.379, 21.675], [3.995, 1.346, 15.427], [10.296, 9.332, 16.796], [8.547, 2.006, 11.929], [8.802, 9.098, 18.173], [0.52, 1.644, 14.179], [3.3, 0.141, 17.867], [9.45, 7.521, 12.642], [8.919, 3.899, 15.261], [8.566, 1.417, 18.054], [2.381, 6.174, 13.958], [7.04, 5.688, 16.721], [7.91, 3.914, 17.022], [7.054, 5.02, 14.922], [1.439, 5.024, 15.653], [2.883, 8.024, 17.986], [8.382, 6.291, 17.889], [3.573, 8.751, 15.72], [10.242, 5.565, 12.055], [3.295, 3.965, 19.504], [3.095, 3.547, 16.528], [0.2, 0.594, 16.518], [7.058, 8.346, 13.745], [7.904, 8.167, 12.126]]}, "notes_on_the_results": {"known_limit": "Where our DFT code holds a lanthanide's 4f shell in the core, it uses pslibrary's PAW files with an added f projector. That projector was set by agreement with VASP, so a repeat in VASP isn't wholly independent. "}, "run_times": ["melt and quench of 2 cells with the learned potential PET-MAD, 64 runs (166 atoms): 2,446 to 5,198 s each on 4 vCPUs (AMD EPYC, Intel Xeon).", "r²SCAN relaxation in our DFT code, 127 runs (166 atoms): 114 to 1,018 s each on 16 vCPUs (AMD EPYC, Intel Xeon).", "HSE06 single point in our DFT code, 4 runs (166 atoms): 541 to 1,932 s each on 16 vCPUs (AMD EPYC, Intel Xeon)."]}